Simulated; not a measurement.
{"formula": "MgCd2ZnTe4", "space_group": "I-4", "property": "band gap", "method": {"name": "HSE06, without phonons or spin–orbit coupling, but for the values that name the coupling", "program": "dft", "known_error": "In our tests on 150 semiconductors to which it gave 1 to 4 eV, HSE06 missed the measured gap by 0.3 eV on average, and was up to about 1 eV too narrow in ionic ones."}, "notes": ["The change that spin–orbit coupling makes to the gap is from HSE06 made self-consistent with it.", "In our tests on 16 gaps under 4 eV, HSE06 with the coupling was 0.2 eV narrower than measured on average, and it can be 1 eV narrower in an ionic crystal."], "structure": {"cell": {"a": 6.389, "c": 12.758}, "sites": [["Mg", "2a", 0, 0, 0], ["Cd", "2b", 0, 0, 0.5], ["Cd", "2c", 0, 0.5, 0.25], ["Zn", "2d", 0, 0.5, 0.75], ["Te", "8g", 0.2346, 0.2595, 0.871]], "relaxed_in": "r²SCAN+rVV10", "starting_structure": "a calculated one from the Open Quantum Materials Database"}, "values": {"band_gap_eV": 2.14, "gap_type": "direct", "valence_top_at": "Γ", "conduction_bottom_at": "Γ", "least_direct_gap_eV": 2.14, "band_gap_with_spin_orbit_eV": 1.84, "least_direct_gap_with_spin_orbit_eV": 1.84}, "ground_state": {"method": "r²SCAN+rVV10", "program": "dft", "energy_above_hull_meV_per_atom": 8, "band_gap_eV": 1.75, "band_gap_with_spin_orbit_eV": 1.49, "magnetic_order": "none"}, "run_times": {"this_property": ["HSE06 single point with band energies (8 atoms, 32 k-points, bands at 1 k-point): 26 s on 16 vCPUs (AMD EPYC).", "HSE06 single point (8 atoms, 16 k-points): 25 s on 16 vCPUs (Intel Xeon).", "HSE06+SOC single point (8 atoms, 16 k-points): 61 s on 16 vCPUs (AMD EPYC).", "Together these used 30 vCPU-minutes."]}}